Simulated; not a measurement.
{"formula": "La4Rh4Ge3", "space_group": "C2/c", "property": "electric field gradients and quadrupole couplings", "method": {"name": "r²SCAN", "program": "dft", "known_error": "In our tests on 74 crystals, 83 quadrupole couplings of various elements lay typically 10% from the measured ones, and within 25% four times in five, though small ones can be far off."}, "notes": ["The gradients are for atoms at rest. Vzz is the tensor's principal value of largest size. A coupling is the size of eQVzz/h, for the isotope's tabulated quadrupole moment Q (Stone, IAEA, INDC(NDS)-0833, 2021). A site's number counts its element's sites in the structure's order."], "caution": "Some of these results are doubtful; see the notes after them.", "structure": {"cell": {"a": 21.06, "b": 5.89, "c": 8.18, "beta": 111.67}, "sites": [["La", "8f", 0.066, 0.1515, 0.1706], ["La", "8f", 0.1706, 0.3906, 0.9025], ["Rh", "8f", 0.061, 0.3652, 0.5178], ["Rh", "8f", 0.2187, 0.145, 0.3251], ["Ge", "4e", 0, 0.6391, 0.25], ["Ge", "8f", 0.1738, 0.119, 0.5693]], "relaxed_in": "r²SCAN", "starting_structure": "a guess, made by putting other elements into another crystal's structure, and relaxing or resizing it with learned potentials"}, "values": {"sites": {"La1": {"Vzz_1e21_V_per_m2": 13.3, "asymmetry": 0.87, "Vzz_axis": "at 61° to its shortest bond (to Rh)", "isotope": "139La", "quadrupole_coupling_size_MHz": 66.2, "highest_NQR_line_MHz": 13.0}, "La2": {"Vzz_1e21_V_per_m2": 11.4, "asymmetry": 0.9, "Vzz_axis": "at 55° to its shortest bond (to Rh)", "isotope": "139La", "quadrupole_coupling_size_MHz": 56.7, "highest_NQR_line_MHz": 11.1}, "Rh1": {"Vzz_1e21_V_per_m2": 16.2, "asymmetry": 0.15}, "Rh2": {"Vzz_1e21_V_per_m2": 12.0, "asymmetry": 0.35}, "Ge1": {"Vzz_1e21_V_per_m2": 2.44, "asymmetry": 0.9, "isotope": "73Ge", "quadrupole_coupling_size_MHz": 11.5, "highest_NQR_line_MHz": 1.79}, "Ge2": {"Vzz_1e21_V_per_m2": -3.57, "asymmetry": 0.66, "isotope": "73Ge", "quadrupole_coupling_size_MHz": 16.9, "highest_NQR_line_MHz": 2.72}}}, "ground_state": {"method": "r²SCAN", "program": "dft", "energy_above_hull_meV_per_atom": 0, "magnetic_order": "none"}, "notes_on_the_results": {"notes": ["At Rh1, Rh2, Ge1 and Ge2, a coarser mesh of k-points may change the gradient by up to a quarter, or by 0.04 × 10²¹ V/m² where it is small.", "Where the asymmetry is near 1, Vzz's sign and axis say little."]}, "run_times": {"this_property": ["r²SCAN single point with electric field gradients, 2 runs (22 atoms): 34 s (200 k-points) and 55 s (432 k-points) on 16 vCPUs (AMD EPYC)."]}}